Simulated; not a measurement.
{"formula": "Al2SiO5", "space_group": "Pnma", "property": "point defect", "of": {"defect": "Al on Si's site"}, "method": {"name": "DD-RSH-CAM supercell at one k-point, with the atoms held where r²SCAN left them after a search in PBEsol, and corrected for its size", "program": "VASP 6.6.1, with our DFT code for the band gap and the permittivities, and pydefect 0.10.1 for the correction"}, "notes": ["Charges from +1 to −1 were calculated, in a supercell of 64 atoms whose images lie 9.5 Å apart. There, at one mean-value k-point, away from Γ, VASP relaxed eleven defect structures with PBEsol, and then, with r²SCAN, the best at each charge that the defect held. A relaxation stops, often at its first step in the second functional, once it is predicted to gain under 4 meV more in the first or 8 meV in the second, and that gain is counted. One that runs out of steps may have up to 50 meV left. The size correction (after Kumagai and Oba) uses a static permittivity of 6.5 to 7.5 by axis.", "Each charge's spin was chosen at a k-point that splits degenerate levels, and in PBEsol unless another came close there, so a higher one may be the true one. Only the nearest neighbours are listed, so longer bonds may be left out.", "The remaining notes are on the crystal's structure and ground state.", "The gap in r²SCAN is typically 20 to 30% too narrow, by our tests."], "caution": "Some of these results are doubtful; see the notes after them.", "values": {"host_band_gap_eV": 9.55, "stable_charges": [1, 0, -1], "transition_levels": [{"charges": "+1/0", "above_valence_band_eV": 0.98, "below_conduction_band_eV": 8.57}, {"charges": "0/-1", "above_valence_band_eV": 3.49, "below_conduction_band_eV": 6.06}]}, "structure": {"cell": {"a": 7.68, "b": 5.767, "c": 7.499}, "sites": [["Al", "4a", 0, 0, 0], ["Al", "4c", 0.1549, 0.25, 0.3575], ["Si", "4c", 0.3403, 0.25, 0.8464], ["O", "4c", 0.0017, 0.25, 0.5231], ["O", "4c", 0.0665, 0.25, 0.1431], ["O", "4c", 0.4091, 0.25, 0.6399], ["O", "8d", 0.2227, 0.0143, 0.8742]], "relaxed_in": "r²SCAN", "starting_structure": "a measured one from the Crystallography Open Database"}, "ground_state": {"method": "r²SCAN", "program": "our DFT code", "energy_above_hull_meV_per_atom": 0, "magnetic_order": "none"}, "notes_on_the_results": {"notes": ["VASP then ran DD-RSH-CAM on three of the defect's structures and on the perfect cell, with the atoms held. Those are the states that were stable in r²SCAN or might become so, and the hybrid hasn't tested any other charge. The valence-band top is the perfect cell's highest level, moved by r²SCAN's step from its k-point to the true top, and the gap of 9.5 eV is DD-RSH-CAM's by our DFT code. DD-RSH-CAM's share of exact exchange falls from 100% at short range to 36% at long range, which is the inverse of the crystal's electronic permittivity, and is half way between at 0.3 Å.", "As the Fermi level rises through the gap, the defect's charge goes from +1 to 0, then −1. (+1/0) lies 0.98 eV above the valence-band top and 8.57 eV below the conduction-band bottom. (0/−1) lies 3.49 eV above the valence-band top and 6.06 eV below the conduction-band bottom.", "Counting from the valence-band top, the study from r²SCAN's energies, in HSE06's gap of 7.1 eV, has (0/−1) at 1.63 eV. That puts (0/−1) 5.44 eV below HSE06's conduction-band bottom.", "At a charge of −1, it has 4 O at 1.68 to 1.75 Å, where Si had 4 O at 1.58 to 1.65 Å. At a charge of 0, with one unpaired electron and 86% of the atoms' spin on one O, it has 4 O at 1.71 to 1.79 Å, where Si had 4 O at 1.58 to 1.65 Å. At a charge of +1, with two unpaired electrons and 80% of the atoms' spin on two O, it has 4 O at 1.72 to 1.79 Å, where Si had 4 O at 1.58 to 1.65 Å.", "At a charge of +1, DD-RSH-CAM leaves a force of 4.1 eV/Å, net of any in the perfect cell, on an atom, so that state might gain up to some tenths of an eV by relaxing.", "In the study in r²SCAN, the last hole at a charge of +1 is bound hardly more deeply, if at all, than one that traps itself in the perfect crystal, which gains 1.06 eV with its self-interaction avoided. So it may belong or pass to the host, and that charge may not be stable. In our tests on nine oxides of Zn, Cd or main-group metals, DD-RSH-CAM's gap was always wider than the measured one, by 0.7 eV on average. So this gap may be too wide, and levels may lie nearer one edge or both than is given.", "Another form of this crystal is 5 meV per atom lower, so this one may be unstable to a distortion that this supercell can't hold."], "on_the_method": {"known_error": "This sort of defect wasn't checked systematically, but donors' levels deeper than 0.1 eV were 0.4 eV from measured ones on average, and anion vacancies' 0.2 eV."}}, "run_times": {"this_property": ["Our DFT code, r²SCAN DFPT permittivity and Born charges with their ground state (32 atoms, 36 k-points, further k-points of its own for the field's response): 14 s on 16 vCPUs (AMD EPYC).", "Our DFT code, RPA@r²SCAN dielectric matrix at one q-point with its ground state (32 atoms, 2 k-points, 1,386 empty bands, 150 eV screening cutoff): 40 s on 16 vCPUs (AMD EPYC).", "Our DFT code, DD-RSH-CAM single point (32 atoms, 16 k-points): 56 s on 16 vCPUs (AMD EPYC).", "Our DFT code, DD-RSH-CAM's screened stand-in single point with band energies (32 atoms, 16 k-points, bands at 2 k-points): 1.7 min on 16 vCPUs (AMD EPYC).", "Our DFT code, r²SCAN single point (32 atoms, 36 k-points): 11 s on 4 vCPUs (AMD EPYC).", "Our DFT code, HSE06 single point with band energies (32 atoms, 16 k-points, bands at 2 k-points): 62 s on 16 vCPUs (AMD EPYC).", "Our DFT code, r²SCAN single point with band energies (32 atoms, 54 k-points, bands at 4 k-points): 15 s on 4 vCPUs (AMD EPYC).", "Our DFT code, r²SCAN DFPT Γ-point phonons, permittivity and Born charges with their ground state (32 atoms, 36 k-points, further k-points of its own for the field's response): 47 s on 16 vCPUs (AMD EPYC).", "pydefect, finite-size charge corrections, 13 runs: 1 to 3 s each on 4 vCPUs, summing to 26 s.", "Its runs, timed or not, include those on the perfect crystal, and the semilocal search for the defect's structures."]}}